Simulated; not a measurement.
{"formula": "SO2Cl2", "space_group": "Fdd2", "property": "orbital make-up of the electronic states", "method": {"name": "r²SCAN+rVV10, with Löwdin's projections of the states", "program": "our DFT code", "known_error": "In our tests on 61 crystals, our DFT code and VASP agreed within 0.05 eV on a centre and 1 point on a share nine times in ten, but another choice of orbitals often changes a share by 10 to 60% of itself, and typically moves a centre by 0.1 eV, or by 0.3 for an early metal's d and 0.7 for a metal's p."}, "notes": ["Our DFT code projects the states on free atoms' orbitals, made orthogonal by Löwdin's method, and our own script averages over energy, so counts and shares are approximate.", "A shell's centre is the mean energy of the middle 80% of its filled states, over all its element's atoms, and its marks are the means around their 10% and 90% points. Its count includes its share of the bonds, so a formally empty shell has one too.", "What a shell has below the lowest energy that is counted, as in the 2s bands of N, O and F, is left out, so its count can be short.", "Energies are from the valence-band top, and states are counted down to −12 eV. A shell may have gaps between its marks, so its centre is a mean and needn't be a level. Weight in a distant band can pull a mark far out, and the centre too.", "The shares of the highest filled and the lowest empty state are means over any states that are degenerate with them. Those within 0.3 eV can differ, since a flatter band nearby can outweigh that state.", "The rest of the states lies in shells that aren't named, such as most elements' outer s, or in no orbital, as between the atoms.", "The remaining notes are on the crystal's structure and ground state.", "In a crystal of molecules, the gap in r²SCAN+rVV10 was typically 35 to 45% narrower than by G₀W₀ in our tests."], "structure": {"cell": {"a": 9.99, "b": 14.542, "c": 5.701}, "sites": [["S", "8a", 0, 0, 0], ["Cl", "16b", 0.1077, 0.206, 0.4736], ["O", "16b", 0.0512, 0.0781, 0.8792]], "relaxed_in": "r²SCAN+rVV10", "starting_structure": "a calculated one from the Materials Project"}, "values": {"filled_shells": {"S 3p": {"electrons_per_atom": 1.6, "centre_eV": -5.7, "lower_mark_eV": -6.9, "upper_mark_eV": -4.1}, "Cl 3p": {"electrons_per_atom": 5.1, "centre_eV": -1.4, "lower_mark_eV": -5.0, "upper_mark_eV": -0.1}, "O 2p": {"electrons_per_atom": 4.7, "centre_eV": -2.44, "lower_mark_eV": -5.7, "upper_mark_eV": -0.3}}, "shares_within_0.3_eV_of_the_valence_band_top_percent": {"Cl 3p": 66, "O 2p": 33, "the rest": 1}, "shares_within_0.3_eV_of_the_conduction_band_bottom_percent": {"Cl 3p": 45, "O 2p": 12, "S 3p": 11, "the rest": 32}, "shares_of_the_highest_filled_state_percent": {"Cl 3p": 60, "O 2p": 40, "the rest": 1}, "shares_of_the_lowest_empty_state_percent": {"Cl 3p": 45, "O 2p": 11, "S 3p": 7, "the rest": 37}}, "ground_state": {"method": "r²SCAN+rVV10", "program": "our DFT code", "energy_above_hull_meV_per_atom": 0, "magnetic_order": "none"}, "run_times": {"this_property": ["Our DFT code, r²SCAN+rVV10 single point with density of states (10 atoms, 6×6×6 k-mesh, 12×12×12 k-mesh for the density of states): 31 s on 16 vCPUs (AMD EPYC)."]}}